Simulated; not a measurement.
{"formula": "CaF2", "space_group": "Fm-3m", "property": "relaxed structure and ground state", "method": {"name": "r²SCAN", "program": "VASP 6.6.1", "in_general": "The crystal is relaxed with density functional theory in VASP, a plane-wave PAW code, using r²SCAN, a meta-GGA functional, with spin. DFT starts from a learned potential's guess (PET-MAD or PET-OMat) where that lies near the starting structure, and from the starting structure too where the guess goes far. A few collinear magnetic orders are tried wherever a moment survives, and the relaxation keeps the starting symmetry unless such an order lowers it. All this is at 0 K, for perfectly ordered crystals, without zero-point energy, spin–orbit coupling, a Hubbard U or long-range dispersion forces. VASP gives the energies, forces and stresses, and our own optimiser moves the atoms and the cell, with the stress corrected for the finite cutoff."}, "structure": {"cell": {"a": 5.435}, "sites": [["Ca", "4a", 0, 0, 0], ["F", "8c", 0.25, 0.25, 0.25]], "relaxed_in": "r²SCAN", "starting_structure": "a measured one from the Crystallography Open Database", "before_relaxation": {"space_group": "Fm-3m", "cell": {"a": 5.463}, "sites": [["Ca", "4a", 0, 0, 0], ["F", "8c", 0.25, 0.25, 0.25]]}}, "values": {"volume_Å3_per_atom": 13.38, "density_g_per_cm3": 3.23, "formation_energy_eV_per_atom": -4.258, "cohesive_energy_eV_per_atom": 5.51, "band_gap_eV": 8.04, "least_direct_gap_eV": 8.3, "magnetic_order": "none"}, "measured": ["Measured at 298 K: a = 5.463 Å (Schreyer et al., Journal of Applied Crystallography, 2014; COD 2300449). The relaxed volume is 1.5% smaller."], "notes_on_the_results": {"notes": ["Relaxed CaF₂: space group Fm-3m, 3 atoms in the primitive cell, 13.38 Å³ per atom, 3.23 g/cm³", "Neighbours: Ca has 8 F at 2.35 Å [CaF₈ cube]. F has 4 Ca at 2.35 Å. The shortest Ca–Ca distance is 3.84 Å.", "Formation energy: −4.258 eV per atom, from fcc Ca (space group Fm-3m) and F₂ molecules.", "Cohesive energy: 5.51 eV per atom, from free atoms. The elements' own are Ca 2.09, F 0.84.", "Magnetism: no moments survive from a start with parallel spins.", "Band gap (r²SCAN): 8.04 eV, indirect, from X to Γ. The least direct gap is 8.30 eV, at Γ."]}, "run_times": {"this_calculation": ["VASP, r²SCAN single point, 2 runs (3 atoms): 15 s (5×5×5 k-mesh, spin-polarised, light settings) and 15 s (8×8×8 k-mesh) on 4 vCPUs (AMD EPYC).", "The learned potential PET-OMat, finite-difference Hessian to precondition DFT's relaxation (3 atoms): 9 s on 4 vCPUs (AMD EPYC).", "VASP, r²SCAN relaxation (3 atoms, 5×5×5 k-mesh, 2 steps): 17 s on 4 vCPUs (AMD EPYC).", "VASP, r²SCAN single point with band energies (3 atoms, 6×6×6 k-mesh, bands at 80 k-points): 25 s on 4 vCPUs (AMD EPYC).", "Together these used 5.4 vCPU-minutes."]}}